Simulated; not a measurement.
{"formula": "GdYCu2O2Se2", "space_group": "P4mm", "property": "refractive index and optical absorption", "method": {"name": "r²SCAN by independent particles, moved to HSE06's gap, without excitons, local fields, phonons or spin–orbit coupling", "program": "dft", "known_error": "We have no test on magnets, and in our tests on 54 other crystals with direct gaps over 1.2 eV, it missed the refractive index measured below the gap by 3% on average."}, "notes": ["In a magnet one shift for all transitions is crude, and those within an ion's own shell, which colour many such crystals, are missing. r²SCAN misplaces the f levels of Gd, so the transitions from or to them are unreliable.", "The onsets share the error of HSE06's gap. In our tests on 80 compounds of Cu or Ag, HSE06 missed the measured gap by 0.35 eV on average, and was usually too narrow.", "The remaining notes are on the crystal's structure and ground state.", "r²SCAN binds monovalent Cu in oxides too weakly against divalent Cu and the metal, by about 0.1 eV for each Cu atom in our test against measurement. So it makes Cu₂O unstable against CuO and Cu, though the real one is stable.", "The gap in r²SCAN is typically 20 to 30% too narrow, by our tests.", "r²SCAN can choose the wrong magnetic order, or give one to a crystal that really has none."], "values": {"refractive_index_at_long_wavelengths": 2.6, "electronic_permittivity": 6.78, "refractive_index_at_589_nm": 2.8, "refractive_index_at_589_nm_by_polarisation": {"across c": 2.85, "along c": 2.71}, "birefringence_at_long_wavelengths": 0.085, "birefringence_at_589_nm": 0.138, "abbe_number": null, "onset_of_direct_absorption_at_1_per_μm_eV": 2.49, "onset_above_band_gap_eV": 0.05, "onset_of_direct_absorption_at_10_per_μm_eV": 3.09, "direct_absorption_at_589_nm_per_μm": 0, "efficiency_of_an_ideal_solar_cell_0.5_μm_thick_by_direct_absorption_percent": 12.1}, "structure": {"cell": {"a": 3.89, "c": 8.74}, "sites": [["Gd", "1a", 0, 0, 0], ["Y", "1b", 0.5, 0.5, 0.26], ["Cu", "2c", 0.5, 0, 0.6313], ["O", "2c", 0.5, 0, 0.1339], ["Se", "1a", 0, 0, 0.4515], ["Se", "1b", 0.5, 0.5, 0.8115]], "relaxed_in": "r²SCAN", "starting_structure": "a calculated one from the Open Quantum Materials Database"}, "ground_state": {"method": "r²SCAN", "program": "dft", "energy_above_hull_meV_per_atom": 7, "magnetic_order": "antiferromagnetic"}, "notes_on_the_results": {"notes": ["Every transition is moved up by 0.67 eV, which makes the least direct gap 2.44 eV, as in HSE06. That is also its band gap.", "The transition across r²SCAN's least direct gap is allowed: its Kane energy 2|p|²/m is 2.44 eV, as a mean over polarisations (3.7 across c and 0.00 along c). That is summed over the 2 transitions within about 0.03 eV of the lowest.", "Some polarisation reaches 1 per μm at 2.46 eV, and at 3.13 eV all of them do, a spread of 0.67 eV. By axis, it is first reached at 2.46 eV across c and 3.13 eV along c.", "Up to 9 eV, the mean ε₂, smoothed by 0.1 eV, has peaks of 7.2 at 4.9 eV, 7.4 at 5.7 eV and 10 at 7.1 eV.", "The mean index rises by 0.2217 from 656 to 486 nm, for an Abbe number of 8.1, which doesn't count, since the crystal absorbs at or near those wavelengths.", "Sunlight (AM1.5G) offers 7.0 mA/cm² above the band gap of 2.44 eV, of which a film 500 nm thick on a mirror, with no reflection at its front, absorbs 6.2. With only the radiative loss of a perfect absorber with that gap, a film's efficiency would be 12.1%."]}, "run_times": {"this_property": ["HSE06 single point with band energies (16 atoms, 32 k-points, bands at 1 k-point, spin-polarised): 62 s on 16 vCPUs (Intel Xeon).", "r²SCAN single point with independent-particle optics (16 atoms, 150 k-points, 75-point k-mesh for the optics, 199 bands, k·p interpolation between the k-points, spin-polarised): 4.3 min on 4 vCPUs (Intel Xeon).", "r²SCAN single point with independent-particle optics (16 atoms, 150 k-points, 1 k-point for the optics, 59 empty bands, spin-polarised): 4.0 min on 4 vCPUs (Intel Xeon).", "Together these used 50 vCPU-minutes."]}}